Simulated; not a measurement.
{"formula": "LaRh3Pt2", "space_group": "P6/mmm", "property": "band gap", "method": {"name": "HSE06, without phonons or spin–orbit coupling", "program": "dft", "known_error": "In our tests HSE06 closed several narrow gaps, of up to 0.3 eV, and an optical one of 0.75 eV. A zero can also be false where the real crystal has a lower symmetry."}, "structure": {"cell": {"a": 5.343, "c": 4.337}, "sites": [["La", "1a", 0, 0, 0], ["Rh", "3g", 0.5, 0, 0.5], ["Pt", "2c", "1/3", "2/3", 0]], "relaxed_in": "r²SCAN", "starting_structure": "a calculated one from the Alexandria database"}, "values": {"band_gap_eV": 0.0, "band_gap_with_spin_orbit_eV": null}, "ground_state": {"method": "r²SCAN", "program": "dft", "energy_above_hull_meV_per_atom": 33, "band_gap_eV": 0.0, "band_gap_with_spin_orbit_eV": 0.0, "magnetic_order": "none"}, "notes_on_the_results": {"notes": ["HSE06 with spin–orbit coupling wasn't run, since so plain a metal would have no gap with it either."]}, "run_times": {"this_property": ["HSE06 single point with band energies (6 atoms, 150 k-points, bands at 7 k-points): 24 s on 16 vCPUs (AMD EPYC)."]}}